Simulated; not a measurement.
{"material": "amorphous Si₀.₈Ti₀.₂O₂ on 4H-SiC", "family": "amorphous insulators on GaN and silicon carbide", "design": {"channel": "4H-SiC", "host": "Si", "guest": "Ti", "share": 0.2, "nitrogen": 0}, "what": "band alignment of amorphous Si₀.₈Ti₀.₂O₂ on 4H-SiC(0001)", "method": "The line-up is the mean of 10 stacks in r²SCAN, and the insulator's edges are the median of 6 vibrating cells in dielectric-dependent PBE0. All were quenched with the learned potential PET-MAD. The channel's edges are HSE06's, with spin–orbit coupling. The code is our DFT code, but for the channel's lattice and spin–orbit shift and the permittivity, which are VASP's. The interfaces are abrupt, with no interlayer. A stack has a gap if r²SCAN gives it over 0.3 eV at its one k-point. The others are averaged in, and the barriers are unsound if they are the majority. The optical permittivity is from r²SCAN in VASP.", "check_against_measurements": {"summary": "Barriers for holes were compared with 18 photoemission values from three groups, mostly of simple oxides on GaN. A change of insulator within one group's values was 0.63 eV off, against 1.03 eV for predicting no change, but among the metal oxides alone it was hardly better than predicting no change. Barriers for electrons failed the same check (1.6 eV off, no better than no change), and oxynitrides, the interface's own dipole and the other properties are unchecked.", "properties": {"barrier for holes": {"bar": "missed, with an error in a change of 0.63 eV, where 0.5 was allowed and predicting no change gives 1.03", "least_change_taken_as_resolved": "0.65 eV"}}, "failed": {"barrier for electrons": "an error in a change of 1.63 eV, against a bar of 0.50 and 1.60 for predicting no change"}}, "known_limit": "Against 12 measured cases on GaN and SiC, ten of this method's conduction edges were within about 0.8 eV, as often high as low. MgO's was about 3 eV too low, and that of an oxide of Al and Ti 1.5 eV too high. So a change in the barrier for electrons between insulators was no better than predicting none.", "caveats": ["By our own rule, a cell is partly crystallised if its cations' strongest Bragg peak is over half a perfect crystal's. Glassy ones have 0.15 to 0.4 of it, and some lie between.", "The hybrid's gaps of these glasses can miss those of real films by about 2 eV either way. Silica's is 9.9 eV against a measured 8.9 (Afanas'ev and Stesmans, 2000), and MgO's barriers on GaN are 2.3 eV for holes and 0.1 for electrons, against a measured 1.2 and 2.8 (Supardan and colleagues, 2019)."], "against_photoemission": "This very pair wasn't compared. In the check's SiO₂ on 4H-SiC, the insulator's conduction edge over the channel's valence edge is 0.13 eV above one group's measured value, and the barrier for holes is 0.88 eV above one group's measured value. This design may miss by another amount.", "percent_of_stacks_with_a_gap": 90.0, "channel_gap_ev": 3.137, "values": {"electron_barrier_ev": 1.636, "hole_barrier_ev": 2.984, "insulator_gap_ev": 7.758, "density_g_cm3": 2.36, "optical_permittivity": 2.444}, "standard_errors_of_sampling": {"electron_barrier_ev": 0.279, "hole_barrier_ev": 0.262, "insulator_gap_ev": 0.113, "density_g_cm3": 0.018, "optical_permittivity": 0.018}, "partly_crystallised_but_counted_with_the_rest": {"stacks": "0 of 10", "cells_of_the_glass": "0 of 6"}, "definitions": "The barrier for holes is the channel's valence edge less the insulator's, and that for electrons is the insulator's conduction edge less the channel's. By our own rule, the glass's valence edge passes over one filled level for every 20 anions, which in oxides usually puts it 0.2 to 0.7 eV under the highest, and with nitrogen can put it further. Its conduction edge passes over up to as many empty levels that are spread over fewer than ten atoms.", "run_times": ["r²SCAN and HSE06 on the channel's crystal in our DFT code (8 atoms): 8 s on 16 vCPUs (Intel Xeon).", "melt, quench and vibrations of the glass with PET-MAD, 6 runs (120 atoms): 1,881 to 2,859 s each on 4 vCPUs (AMD EPYC).", "r²SCAN relaxation of the glass in our DFT code, 6 runs (120 atoms): 203 to 392 s each on 16 vCPUs (AMD EPYC).", "levels of the glass in our DFT code, once with HSE06 and twice with dielectric-dependent PBE0, 6 runs (120 atoms): 291 to 526 s each on 16 vCPUs (AMD EPYC, Intel Xeon).", "melt and quench of the insulator on the channel with PET-MAD, 10 runs (285 atoms): 1,170 to 2,251 s each on 16 vCPUs (AMD EPYC).", "r²SCAN relaxation of the stack in our DFT code, 10 runs (381 atoms): 179 to 262 s each on 16 vCPUs (AMD EPYC, Intel Xeon)."]}